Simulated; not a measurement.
{"formula": "Co8Ge2B3", "space_group": "Pmmn", "property": "plasma frequency and Fermi velocity", "method": {"name": "r²SCAN", "program": "The DFT code and BoltzTraP2 26.3.1", "known_error": "In our tests on 28 metals, its plasma frequencies missed the measured ones by 13% in the median and were mostly too high, most of all in the magnets Fe and FeSn, at 1.7 and 2.6 times the measured."}, "notes": ["BoltzTraP2 interpolated the bands from 1008 irreducible k-points. The sums over the Fermi surface are at 300 K, without spin–orbit coupling. The plasma frequency is Drude's, unscreened. All electrons are taken to have one mean free path λ, which isn't calculated. Correlations that make electrons heavier are left out.", "These are the figures of the magnetic order that is given, and can change much with that order.", "The remaining notes are on the crystal's structure and ground state.", "r²SCAN puts the magnetic metals Cr, Fe and Co too low in energy beside many of their compounds, so one that has been made can seem unstable, most of all where that element is among its competing phases.", "r²SCAN can give a metal moments that are too large, or that the real one lacks, and can choose the wrong order."], "caution": "The crystal's structure or ground state is in some doubt; see the notes after the results.", "values": {"plasma_frequency_eV": 1.91, "rms_fermi_velocity_1e5_m_per_s": 1.78, "resistivity_times_mean_free_path_1e-16_ohm_m2": 25.5, "lowest_plasma_frequency_eV": 1.1, "highest_plasma_frequency_eV": 2.7, "resistivity_times_mean_free_path_along_best_axis_1e-16_ohm_m2": 13.0, "resistivity_times_mean_free_path_along_worst_axis_1e-16_ohm_m2": 73.7}, "structure": {"origin_choice": 2, "cell": {"a": 2.848, "b": 14.964, "c": 6.008}, "sites": [["Co", "2a", 0.25, 0.25, 0.0427], ["Co", "2b", 0.25, 0.75, 0.3031], ["Co", "4e", 0.25, 0.0233, 0.2193], ["Co", "4e", 0.25, 0.1082, 0.6239], ["Co", "4e", 0.25, 0.6662, 0.6781], ["Ge", "4e", 0.25, 0.6165, 0.0452], ["B", "2a", 0.25, 0.25, 0.4483], ["B", "4e", 0.25, 0.5322, 0.5465]], "relaxed_in": "r²SCAN", "starting_structure": "a guess, made by putting other elements into another crystal's structure, and relaxing or resizing it with learned potentials"}, "ground_state": {"method": "r²SCAN", "program": "dft", "energy_above_hull_meV_per_atom": 69, "magnetic_order": "antiferromagnetic", "kind_of_order_is_decided_in_this_method": false}, "notes_on_the_results": {"notes": ["The plasma frequency is 2.70 eV along a, 1.58 along c and 1.10 along b, with a root mean square of 1.91. On their own k-mesh, these sums have 0.44 states per eV and atom at the Fermi level.", "The resistivity times λ is 13.0 × 10⁻¹⁶ Ω m² along a, 36.5 along c and 73.7 along b, with a harmonic mean of 25.5.", "The remaining notes are on the crystal's structure and ground state.", "The magnetic order is undecided, since the lowest states are too close to rank with confidence."]}, "run_times": {"this_property": ["r²SCAN single point with band energies, 14 runs (26 atoms, 360 k-points, spin-polarised): from 1.9 min (bands at 72 k-points) to 4.6 min (bands at 252 k-points) on 16 vCPUs (AMD EPYC), summing to 41 min.", "BoltzTraP2, band interpolation and Boltzmann transport, 4 runs (26 atoms, 36 bands): from 5 s (72 irreducible k-points) to 12 s (1,008 irreducible k-points) on 4 vCPUs (Intel Xeon), summing to 29 s.", "Together these used 11 vCPU-hours."]}}